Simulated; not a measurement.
{"formula": "Ba3Nb6Si4O26", "space_group": "P-62m", "property": "second-order optical susceptibility", "method": {"name": "r²SCAN perturbation theory to third order, for the electrons at low frequency with the ions held", "program": "The DFT code, with our own scripts for the figures over directions", "known_error": "In our tests on 17 crystals with gaps over 1.5 eV in r²SCAN, a main entry was typically 15% from the one measured with infrared light and at worst 3 times it, in NaNO₂, and small entries were far rougher."}, "notes": ["The response has local fields but no excitons, and keeps r²SCAN's own gap, which is about 2.9 eV on its k-mesh, though a mesh can miss the band edges.", "d is half of χ⁽²⁾, in Voigt's notation with x along a and z along c. Symmetry, and Kleinman's at low frequency, gives the entries that aren't listed, and all change sign in the inverted crystal.", "A powder's d is Kurtz and Perry's root mean square over orientations, which ignores phase matching. The largest d is a size, without its sign.", "Miller's ratio is the powder's d over the cube of the mean linear susceptibility.", "The remaining notes are on the crystal's structure and ground state.", "The gap in r²SCAN is typically 20 to 30% too narrow, by our tests."], "caution": "Some of these results are doubtful; see the notes after them.", "structure": {"cell": {"a": 9.05, "c": 7.713}, "sites": [["Ba", "3f", 0.3978, 0, 0], ["Nb", "6i", 0.7619, 0, 0.2565], ["Si", "4h", "1/3", "2/3", 0.2924], ["O", "2d", "1/3", "2/3", 0.5], ["O", "3f", 0.7746, 0, 0], ["O", "3g", 0.7156, 0, 0.5], ["O", "6i", 0.1772, 0, 0.2703], ["O", "12l", 0.1837, 0.696, 0.2138]], "relaxed_in": "r²SCAN", "starting_structure": "a measured one from the Crystallography Open Database"}, "values": {"powder_d_pm_per_V": 0.99, "largest_d_with_pump_and_harmonic_polarised_alike_pm_per_V": 1.43, "light_polarised_for_that_d": "along a", "d_pm_per_V": {"d11": 1.43}, "refractive_indices_for_light_polarised": {"across c": 1.987, "along c": 2.186}, "miller_ratio_pm_per_V": 0.029}, "ground_state": {"method": "r²SCAN", "program": "dft", "energy_above_hull_meV_per_atom": 0, "magnetic_order": "none"}, "notes_on_the_results": {"notes": ["A vibration at Γ is imaginary, at 160i cm⁻¹, so in r²SCAN the crystal would distort, unless zero-point motion or heat holds it. The values are for the structure as it stands."]}, "run_times": {"this_property": ["r²SCAN DFPT Raman tensors and χ⁽²⁾ with their ground state (39 atoms, 3×3×3 k-mesh, further k-points of its own for the field's response): 7.0 min on 16 vCPUs (AMD EPYC)."]}}